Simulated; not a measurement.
{"property": "core-level binding energies and their shifts (XPS)", "molecule": "Ga(NMe2)3", "molecule_name": "tris(dimethylamido)gallium", "structure_from": "One conformer of a single free molecule, which r²SCAN+rVV10 in our DFT code relaxed from the learned potential OrbMol's. Some such vapours are largely dimers, and some of these compounds may never have been made.", "series": ["Core levels of compounds of Ga, as free molecules, changing the ligands", "Core levels of the compounds M(NMe2)3, as free molecules, changing the central atom M"], "definition": "A binding energy is the energy that takes one electron out of that atom's core shell, with the other electrons relaxed and the nuclei held, as in the main line of an X-ray photoelectron spectrum (XPS). It counts from the vacuum level. A shift is this line less the other, so that a positive one is a higher binding energy. Its initial-state part is the change in the depth of the shell's Kohn–Sham level without a hole, and its final-state part is the rest, which is negative where the hole is better screened. Satellites, multiplets and vibrations are left out.", "method": "Plane-wave PAW DFT in VASP 6.6.1, in r²SCAN, HSE06, RPBE and PBEsol, all on that one structure, with a cutoff of 450 eV, real-space projectors, Gaussian smearing of 0.05 eV and a cube 18 Å wide, with the Coulomb kernel cut off. The PAW files are Ga_d, C, N_GW and H. Each energy is the difference of two self-consistent total energies, with and without the hole (ΔSCF). The hole is spherical and has no spin, and the rest of the core is frozen. The runs have no spin. The electron leaves the molecule. With a hole the bands' fillings are held, with few or no empty bands, so VASP's warnings of too few bands and of their order are expected. The energy is minimised until a step gains under 3 meV, or for at most 40 steps (twice, if those still gain over 30), in PBEsol from the ground state's orbitals, and then in each other functional from the last one's. That aims at the state which grows out of the ground state, though where the hole pulls an empty level down, electrons can drift into it. Charges are Bader's, from critic2, and count the hole's own. They're only a rough guide to a shift, since a hole makes its atom's basin swell, and the border between two atoms of one element moves easily.", "scale": "The calculation gives only differences, so each functional is made to match one measured line of each element, which no shift depends on: Ga 2p3/2 at 1116.4 eV from the Fermi level in gallium (as given by the X-Ray Data Booklet), with HSE06 made to match r²SCAN on GaMe3 gas instead; C 1s at 290.84 eV in CH4 gas (as given by Wang and Chong, 2025); N 1s at 405.52 eV in NH3 gas (as given by Jana and Herbert, 2023). ", "known_errors": "Our lab check was on free molecules. r²SCAN missed 90 measured shifts between two gases or two atoms of one by 0.14 eV on average, or 7% of their mean size (HSE06 by 0.16 eV, RPBE by 0.21 eV and PBEsol by 0.17 eV), and by 0.8 at most, and had the right sign in 86 of the 86 of 0.2 eV or more. That met our own marks. It didn't cover all of this molecule's elements. The scale of Ga is set in a metallic crystal, and carries over to other materials less well. On such scales r²SCAN's binding energies of gases were off from measurements by -0.1 to +0.1 eV for Sn, -1.2 to -0.3 eV for Ti, -1.1 to -0.3 eV for Cr, +0.3 to +0.4 eV for Fe and +0.2 to +0.9 eV for Co (at most 0.3%), and no other element was tested. A distance between such a line and another element's has that error too, and shifts between like compounds should be surer. On the molecules by which we chose the PAW files, r²SCAN's shifts differed on average from those of all-electron PySCF, whose whole core relaxes, by 0.04 eV for Ga (2%; 4 molecules; 0.29 eV in the final-state part alone), 0.05 eV for C (1%; 10 molecules; 0.03 eV in the final-state part alone) and 0.04 eV for N (1%; 8 molecules; 0.02 eV in the final-state part alone). A line also depends on its structure: bonds 0.02 Å shorter moved one molecule's Hf 4f by 0.22 eV.", "lines": [{"line": "Ga 2p3/2", "atom": "Ga1", "which_is": "Ga bonded to 3 N", "atoms_like_it_with_itself": 1, "bond_lengths_ang": {"N": [1.81, 1.81, 1.81]}, "binding_energy_eV": {"r²SCAN": 1122.61, "HSE06": 1122.7, "RPBE": 1122.46, "PBEsol": 1122.48}, "shifts": [{"from": "free GaMe3's Ga bonded to 3 C", "eV": {"r²SCAN": -0.55, "HSE06": -0.45, "RPBE": -0.55, "PBEsol": -0.59}, "initial-state_part_in_r²SCAN_eV": -0.25, "final-state_part_in_r²SCAN_eV": -0.3}], "in_r²SCAN": {"bader_charge_without_and_with_the_hole_e": [1.59, 1.86]}}, {"line": "C 1s", "atom": "C2", "which_is": "C bonded to 3 H and N", "atoms_like_it_with_itself": 6, "bond_lengths_ang": {"H": [1.09, 1.1, 1.1], "N": [1.44]}, "binding_energy_eV": {"r²SCAN": 291.04, "HSE06": 291.06, "RPBE": 290.96, "PBEsol": 291.03}, "shifts": [{"from": "free CH4's C bonded to 4 H", "eV": {"r²SCAN": 0.2, "HSE06": 0.22, "RPBE": 0.12, "PBEsol": 0.19}, "initial-state_part_in_r²SCAN_eV": 0.97, "final-state_part_in_r²SCAN_eV": -0.77}], "in_r²SCAN": {"bader_charge_without_and_with_the_hole_e": [0.36, -0.73]}}, {"line": "N 1s", "atom": "N3", "which_is": "N bonded to 2 C and Ga", "atoms_like_it_with_itself": 3, "bond_lengths_ang": {"C": [1.44, 1.44], "Ga": [1.81]}, "binding_energy_eV": {"r²SCAN": 403.54, "HSE06": 403.57, "RPBE": 403.48, "PBEsol": 403.71}, "shifts": [{"from": "free NH3's N bonded to 3 H", "eV": {"r²SCAN": -1.98, "HSE06": -1.95, "RPBE": -2.04, "PBEsol": -1.81}, "initial-state_part_in_r²SCAN_eV": 0.08, "final-state_part_in_r²SCAN_eV": -2.06}], "in_r²SCAN": {"bader_charge_without_and_with_the_hole_e": [-1.32, -1.2]}}], "agreement_of_the_functionals": {"shifts_whose_sign_they_agree_on": 3, "shifts_whose_sign_they_disagree_on": 0, "their_mean_span": "0.16 eV, or 17% of the shifts' mean size"}, "structure": {"about": "In Å. The atoms with lines are numbered.", "atoms": ["Ga1 0.00 0.00 0.00", "C2 0.92 1.65 2.16", "N3 0.99 0.39 1.47", "C 1.99 -1.53 -1.39", "N 0.60 -1.23 -1.20", "C -0.28 -1.99 -2.06", "H 2.30 -1.36 -2.43", "H 2.62 -0.91 -0.75", "H 2.22 -2.59 -1.16", "H -1.32 -1.75 -1.85", "H -0.14 -3.07 -1.91", "H -0.09 -1.78 -3.12", "C 1.94 -0.53 2.06", "H 1.69 -0.74 3.11", "H 2.96 -0.14 2.03", "H 1.93 -1.48 1.52", "H 1.90 2.15 2.20", "H 0.23 2.33 1.67", "H 0.59 1.53 3.21", "C -2.39 1.38 0.80", "N -1.59 0.83 -0.27", "C -2.18 1.02 -1.57", "H -1.93 1.18 1.77", "H -3.40 0.93 0.82", "H -2.52 2.47 0.70", "H -1.53 0.63 -2.35", "H -2.35 2.09 -1.79", "H -3.15 0.51 -1.66"]}, "run_times": ["the ground state of a molecule in VASP, in PBEsol and then RPBE and then r²SCAN and then HSE06 (28 atoms): 535 s on 16 vCPUs (AMD EPYC).", "a core hole of a molecule in VASP, in PBEsol and then RPBE and then r²SCAN and then HSE06, 3 runs (28 atoms): 255 to 446 s each on 16 vCPUs (AMD EPYC, Intel Xeon)."]}